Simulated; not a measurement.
{"formula": "Ti2O3", "space_group": "R-3c", "property": "relaxed structure and ground state", "method": {"name": "PBEsol", "program": "dft", "in_general": "The crystal is relaxed with density functional theory in a plane-wave PAW code, using PBEsol, a GGA functional, with spin. DFT starts from a learned potential's guess (PET-MAD or PET-OMat) where that lies near the starting structure, and from the starting structure too where the guess goes far. A few collinear magnetic orders are tried wherever a moment survives, and the relaxation keeps the starting symmetry unless such an order lowers it. All this is at 0 K, for perfectly ordered crystals, without zero-point energy, spin–orbit coupling, a Hubbard U or long-range dispersion forces."}, "structure": {"cell": {"a": 5.041, "c": 13.866}, "sites": [["Ti", "12c", 0, 0, 0.1547], ["O", "18e", 0.3118, 0, 0.25]], "relaxed_in": "PBEsol", "starting_structure": "a measured one from the Crystallography Open Database", "before_relaxation": {"space_group": "R-3c", "cell": {"a": 5.149, "c": 13.642}, "sites": [["Ti", "12c", 0, 0, 0.155], ["O", "18e", 0.317, 0, 0.25]]}}, "values": {"volume_Å3_per_atom": 10.17, "density_g_per_cm3": 4.69, "formation_energy_eV_per_atom": -3.001, "band_gap_eV": 0.0, "magnetic_order": "none"}, "measured": ["Measured at an unlisted temperature: a = 5.149 Å and c = 13.642 Å (Zeitschrift für Kristallographie 117, 235, 1962; COD 9008082). The relaxed volume is 2.6% smaller. In the measured cell, the relaxed fractional coordinates put every atom within 0.03 Å of its measured place."], "notes_on_the_results": {"notes": ["Relaxed Ti₂O₃: space group R-3c, 10 atoms in the primitive cell, 10.17 Å³ per atom, 4.69 g/cm³", "Neighbours: Ti has 6 O (3 at 2.00 and 3 at 2.05 Å) [TiO₆ octahedron, angles 83 to 98°]. O has 4 Ti (2 at 2.00 and 2 at 2.05 Å). The shortest Ti–Ti distance is 2.64 Å.", "Formation energy: −3.001 eV per atom, from ω-Ti (space group P6/mmm; PBEsol puts this form 14 meV per atom lower than hcp Ti) and O₂ molecules.", "Magnetism: no moments. No lower state came from starting with parallel or opposed spins.", "Band gap (PBEsol): none, so it is a metal. The density of states at the Fermi level, averaged over about 0.1 eV, is 0.42 per eV per atom."]}, "run_times": {"this_calculation": ["PBEsol single point, 10 runs: from 2 s (10 atoms, 6×6×6 k-mesh, light settings) to 26 s (20 atoms, 108 k-points, spin-polarised, light settings) on 4 vCPUs, summing to 98 s.", "PBEsol relaxation (10 atoms, 432 k-points, 6 steps): 30 s on 4 vCPUs (AMD EPYC).", "PBEsol single point with band energies (10 atoms, 448 k-points, bands at 247 k-points): 10 s on 4 vCPUs (AMD EPYC).", "Together these used 9.2 vCPU-minutes."]}}